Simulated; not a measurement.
{"formula": "Ba3Ca3As4P2", "space_group": "P-62m", "property": "Bader charges", "method": {"name": "r²SCAN+rVV10, with Bader's analysis of the density", "program": "our DFT code", "known_error": "In our tests on over 100 crystals, our DFT code's and VASP's mean charges of an element differed by 0.01 e in the median, and by about 0.3 e at most, in perchlorates, where our DFT code's match a calculation with all the electrons."}, "notes": ["A Bader charge is not an oxidation state: in a salt it's usually smaller, and in an alloy it also counts how the atoms share the space.", "Our own script averages the atoms' charges, and gives any maximum of the density on a bond between two like atoms of a non-metal or metalloid to those atoms."], "caution": "The crystal's structure or ground state is in some doubt; see the notes after the results.", "values": {"mean_charges_e": {"Ba": 1.29, "Ca": 1.43, "As": -1.35, "P": -1.39}, "mean_basin_volumes_Å3": {"Ba": 28.3, "Ca": 16.2, "As": 38.3, "P": 38.1}}, "structure": {"cell": {"a": 8.148, "c": 6.315}, "sites": [["Ba", "3f", 0.3578, 0, 0], ["Ca", "3g", 0.6937, 0, 0.5], ["As", "4h", "1/3", "2/3", 0.3065], ["P", "2e", 0, 0, 0.1889]], "relaxed_in": "r²SCAN+rVV10", "starting_structure": "a calculated one from the Open Quantum Materials Database"}, "ground_state": {"method": "r²SCAN+rVV10", "program": "our DFT code", "energy_above_hull_meV_per_atom": 65, "magnetic_order": "none"}, "notes_on_the_results": {"notes": ["The remaining notes are on the crystal's structure and ground state.", "At its size, the gap in r²SCAN+rVV10 is typically 20 to 40% too narrow, by our tests, and can be under half the real one."]}, "run_times": {"this_property": ["Our DFT code, r²SCAN+rVV10 single point with Bader charges (12 atoms, 150 k-points): 42 s on 4 vCPUs (AMD EPYC)."]}}